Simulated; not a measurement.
{"material": "In(101) on AlF₃(10−10) (rhombohedral trifluoride structure)", "family": "metal films on oxides and halides", "design": {"metal": "In(101)", "substrate": "AlF3(10-10)"}, "interface": "In(101) on AlF₃(10−10) (rhombohedral trifluoride structure)", "metal_structure": "body-centred tetragonal", "model": "A clean film on a clean face, at 0 K. It is strained to a common cell with at least six of its atoms to a layer, and never to a smaller one or a multiple of that, even where the two lattices match, so it usually meets the face at many different sites. The work of adhesion is the work to part them, or twice the metal's surface energy if that is less. The contact angle follows from it by the Young–Dupré equation.", "method": "r²SCAN+rVV10 with PAW at 450 eV, in the DFT code. The learned potential PET-MAD searched for the face's reconstruction and the film's placing, and DFT relaxed the lowest that it found, with the ceramic's lower half held and the film's outer layers rigid. There is no dipole correction. Each material's crystal and surface energy, and an insulator's band edges, were calculated once beforehand, and aren't among this design's timed runs.", "check_against_measurements": {"summary": "The work of adhesion was compared with published wetting, mostly read at second hand (Harding 1970, Ogino 1973, Li 1992, Gladkikh 2015, and others). Nearly all is of liquid drops, whose works were divided by 0.78, the median ratio of the liquids' measured tensions to the calculated surface energies. On 46 pairs, changes were 0.73 J/m² off, against 0.84 for predicting none, but changes of substrate alone were no better than predicting none, and Fe, Co and Ni on silica came out about 1 J/m² too low. So the least change is supported only for a change of metal. A single contact angle, fitted to all pairs, does better, at 0.60. Pairs that reacted in the laboratory were left out, though some are allowed here, such as Ti on MgO. The angle was not scored, and the height and the barrier are unchecked. Three pairs that were found later, on Y₂O₃ and BaTiO₃, were missed by 0.4 to 0.6 J/m², and leave those figures nearly as they are. Only 16 of the listed crystals were compared, so the rest are unchecked, as are films of Sb, Bi and compounds.", "properties": {"work of adhesion": {"bar": "missed, with an error in a change of 0.73 J/m² where at most 0.45 was allowed, and 73% of signs right where 80% were needed", "least_change_taken_as_resolved": "0.8 J/m²"}}, "failed": {"a work of adhesion's change between two substrates": "an error in a change of 0.68 J/m², against a bar of 0.45 and 0.60 for predicting no change"}}, "known_limit": "The work to part is the strained film's, while the metal's surface energy is the unstrained one. The contact angle, the cap on the work of adhesion and any interface energy therefore mix the two, and may be biased where the strain changes the film's area by over 5%, as it does in this cell. The size of that bias wasn't calculated.", "work_of_adhesion_J_per_m2": 0.15, "work_to_part_J_per_m2": 0.15, "work_to_part_before_sides_relax_J_per_m2": 0.16, "work_to_part_by_PET_MAD_J_per_m2": 0.15, "given_back_as_sides_relax_J_per_m2": {"film": 0.0, "ceramic": 0.0}, "contact_angle_degrees": 135, "metal_surface_energy_J_per_m2": 0.52, "ceramic_surface_energy_mean_of_both_faces_J_per_m2": 1.28, "first_layer_above_highest_ceramic_atom_angstrom": 2.85, "first_layer_to_nearest_ceramic_atom": {"In–F": {"least_angstrom": 3.31, "mean_angstrom": 3.56, "film_atoms": 12, "film_atoms_near_the_least": 8, "near_means_within_angstrom": 0.35}, "In–Al": {"least_angstrom": 4.35, "mean_angstrom": 4.7, "film_atoms": 12, "film_atoms_near_the_least": 6, "near_means_within_angstrom": 0.35}}, "in_the_top_angstrom_of_a_cell_of_the_bare_face": "2 F", "area_angstrom2": 120.0, "film_principal_strains": [0.0613, -0.0085], "angle_as_laid_between_film_shortest_in_plane_bond_and_face_shortest_repeat_degrees": 0.0, "k_mesh": [3, 2, 1], "electron_barrier_with_HSE06_edges_eV": 1.7, "ceramic_HSE06_gap_on_its_mesh_eV": 10.71, "barrier_range_over_the_middle_atoms_eV": 0.53, "barrier_definition": "The bulk's HSE06 conduction edge, lined up on the electrostatic potential at the slab's middle atoms, less the slab's r²SCAN+rVV10 Fermi level. The range is the span of those atoms' line-ups. That span is between single sites of a thin, relaxed slab, and isn't the mean's error. In 173 test designs the innermost atoms alone moved the mean by at most about 0.25 eV.", "bulk_HSE06_and_r2SCAN_edges_seconds_on_16_CPUs": 45, "crystals": ["AlF₃ is indexed in R-3c, with a = 4.802 Å, c = 12.491 Å, as DFT relaxed it. It started from the Crystallography Open Database's entry 1000467, which PET-MAD relaxed first."], "structure_relaxed_by_PET_MAD": {"cell_angstrom": [[-3.446, 8.964, 0.0], [-11.66, -4.482, 0.0], [0.0, 0.0, 30.957]], "elements": ["F", "F", "F", "F", "F", "F", "Al", "Al", "Al", "Al", "F", "F", "F", "F", "F", "F", "F", "F", "F", "F", "F", "F", "Al", "Al", "Al", "Al", "F", "F", "F", "F", "F", "F", "F", "F", "F", "F", "F", "F", "Al", "Al", "Al", "Al", "F", "F", "F", "F", "F", "F", "F", "F", "F", "F", "F", "F", "Al", "Al", "Al", "Al", "F", "F", "F", "F", "F", "F", "F", "F", "F", "F", "F", "F", "Al", "Al", "Al", "Al", "F", "F", "F", "F", "F", "F", "F", "F", "F", "F", "F", "F", "Al", "Al", "Al", "Al", "F", "F", "F", "F", "F", "F", "In", "In", "In", "In", "In", "In", "In", "In", "In", "In", "In", "In", "In", "In", "In", "In", "In", "In", "In", "In", "In", "In", "In", "In", "In", "In", "In", "In", "In", "In", "In", "In", "In", "In", "In", "In", "In", "In", "In", "In", "In", "In", "In", "In", "In", "In", "In", "In"], "positions_angstrom": [[-9.545, -3.097, 5.5], [-11.268, 1.384, 5.5], [-5.054, 2.615, 5.503], [-6.777, 7.097, 5.503], [-7.877, 0.176, 6.797], [-9.6, 4.658, 6.797], [-4.026, -1.445, 6.904], [-5.748, 3.037, 6.904], [-13.231, 5.096, 6.903], [-11.508, 0.614, 6.903], [-1.625, 1.316, 6.797], [-3.348, 5.798, 6.797], [-11.884, -1.04, 6.922], [-13.607, 3.442, 6.922], [-5.413, -0.468, 6.921], [-7.136, 4.014, 6.921], [-6.192, 1.727, 7.905], [-7.915, 6.209, 7.905], [-10.993, -3.19, 7.902], [-12.716, 1.292, 7.902], [-3.051, -0.632, 8.058], [-4.774, 3.85, 8.058], [-0.953, 2.166, 8.077], [-2.676, 6.648, 8.077], [-6.809, -0.006, 8.078], [-8.532, 4.475, 8.078], [-10.241, 0.665, 8.059], [-11.964, 5.147, 8.059], [-7.124, -1.751, 8.369], [-8.847, 2.731, 8.369], [-2.355, 3.25, 8.37], [-4.078, 7.732, 8.37], [-1.512, 0.986, 9.309], [-3.235, 5.468, 9.309], [-8.015, 0.495, 9.309], [-9.738, 4.977, 9.309], [-11.724, -1.414, 9.477], [-13.446, 3.068, 9.477], [-7.773, -2.988, 9.477], [-9.496, 1.494, 9.477], [-1.943, -0.747, 9.477], [-3.666, 3.735, 9.477], [-5.545, -0.08, 9.477], [-7.268, 4.402, 9.477], [-4.12, 2.014, 9.749], [-5.842, 6.496, 9.749], [-9.263, -2.014, 9.749], [-10.985, 2.468, 9.749], [-10.148, 0.21, 10.611], [-11.871, 4.692, 10.611], [-3.288, -0.229, 10.611], [-5.01, 4.253, 10.61], [-7.018, -2.142, 10.951], [-8.742, 2.336, 10.952], [-4.802, 0.74, 10.82], [-6.524, 5.222, 10.821], [-10.622, -1.523, 10.819], [-12.345, 2.959, 10.821], [-2.542, 3.618, 10.954], [-4.265, 8.098, 10.95], [-11.026, -3.256, 11.048], [-12.748, 1.228, 11.058], [-6.263, 1.755, 11.05], [-7.982, 6.24, 11.052], [-5.423, -0.472, 12.002], [-7.148, 4.01, 11.999], [-11.896, -1.041, 12.0], [-13.622, 3.442, 11.998], [-4.069, 1.602, 12.261], [-5.789, 6.077, 12.268], [-11.57, -4.428, 12.283], [-13.291, 0.051, 12.291], [-9.175, 6.746, 12.287], [-7.452, 2.264, 12.286], [-9.503, -1.67, 12.263], [-11.231, 2.819, 12.272], [-8.056, 0.516, 12.458], [-9.779, 4.996, 12.444], [-1.531, 0.947, 12.448], [-3.252, 5.425, 12.46], [-2.386, 3.266, 13.494], [-4.114, 7.756, 13.486], [-7.14, -1.789, 13.492], [-8.86, 2.695, 13.489], [-10.914, -3.608, 13.612], [-12.635, 0.864, 13.624], [-8.535, -0.826, 13.375], [-10.253, 3.663, 13.375], [-2.783, 1.62, 13.37], [-4.504, 6.106, 13.378], [-6.414, 2.101, 13.616], [-8.145, 6.574, 13.621], [-3.051, 0.847, 14.792], [-4.759, 5.348, 14.81], [-9.244, -0.435, 14.802], [-10.944, 4.067, 14.806], [-12.361, 3.12, 17.512], [-13.531, 6.093, 17.487], [-15.865, 3.583, 17.559], [-18.278, 0.945, 17.51], [-14.596, 9.118, 17.451], [-16.965, 6.613, 17.624], [-19.298, 3.976, 17.46], [-21.648, 1.297, 17.526], [-14.649, 0.617, 17.546], [-20.521, 6.952, 17.474], [-22.715, 4.288, 17.612], [-20.528, -1.728, 17.576], [-12.951, 1.197, 20.212], [-14.139, 4.178, 20.205], [-16.512, 1.608, 20.17], [-18.832, -1.021, 20.206], [-15.238, 7.189, 20.217], [-17.649, 4.607, 20.198], [-19.971, 1.986, 20.204], [-22.325, -0.653, 20.184], [-18.808, 7.607, 20.191], [-21.064, 4.983, 20.221], [-23.468, 2.322, 20.182], [-24.608, 5.308, 20.196], [-11.267, 1.912, 22.758], [-12.416, 4.9, 22.758], [-14.756, 2.285, 22.758], [-17.097, -0.329, 22.758], [-13.564, 7.888, 22.758], [-15.905, 5.273, 22.758], [-18.245, 2.659, 22.758], [-20.586, 0.044, 22.758], [-17.053, 8.261, 22.758], [-19.394, 5.647, 22.758], [-21.734, 3.032, 22.758], [-22.883, 6.02, 22.758], [-13.002, 2.96, 25.457], [-14.15, 5.948, 25.457], [-16.491, 3.333, 25.457], [-18.832, 0.719, 25.457], [-15.299, 8.936, 25.457], [-17.639, 6.321, 25.457], [-19.98, 3.707, 25.457], [-22.321, 1.092, 25.457], [-15.342, 0.345, 25.457], [-21.128, 6.695, 25.457], [-23.469, 4.08, 25.457], [-21.172, -1.896, 25.457]]}, "structure_relaxed_by_DFT": {"cell_angstrom": [[-3.446, 8.964, 0.0], [-11.66, -4.482, 0.0], [0.0, 0.0, 30.957]], "elements": ["F", "F", "F", "F", "F", "F", "Al", "Al", "Al", "Al", "F", "F", "F", "F", "F", "F", "F", "F", "F", "F", "F", "F", "Al", "Al", "Al", "Al", "F", "F", "F", "F", "F", "F", "F", "F", "F", "F", "F", "F", "Al", "Al", "Al", "Al", "F", "F", "F", "F", "F", "F", "F", "F", "F", "F", "F", "F", "Al", "Al", "Al", "Al", "F", "F", "F", "F", "F", "F", "F", "F", "F", "F", "F", "F", "Al", "Al", "Al", "Al", "F", "F", "F", "F", "F", "F", "F", "F", "F", "F", "F", "F", "Al", "Al", "Al", "Al", "F", "F", "F", "F", "F", "F", "In", "In", "In", "In", "In", "In", "In", "In", "In", "In", "In", "In", "In", "In", "In", "In", "In", "In", "In", "In", "In", "In", "In", "In", "In", "In", "In", "In", "In", "In", "In", "In", "In", "In", "In", "In", "In", "In", "In", "In", "In", "In", "In", "In", "In", "In", "In", "In"], "positions_angstrom": [[-9.545, -3.097, 5.5], [-11.268, 1.384, 5.5], [-5.054, 2.615, 5.503], [-6.777, 7.097, 5.503], [-7.877, 0.176, 6.797], [-9.6, 4.658, 6.797], [-4.026, -1.445, 6.904], [-5.748, 3.037, 6.904], [-13.231, 5.096, 6.903], [-11.508, 0.614, 6.903], [-1.625, 1.316, 6.797], [-3.348, 5.798, 6.797], [-11.884, -1.04, 6.922], [-13.607, 3.442, 6.922], [-5.413, -0.468, 6.921], [-7.136, 4.014, 6.921], [-6.192, 1.727, 7.905], [-7.915, 6.209, 7.905], [-10.993, -3.19, 7.902], [-12.716, 1.292, 7.902], [-3.051, -0.632, 8.058], [-4.774, 3.85, 8.058], [-0.953, 2.166, 8.077], [-2.676, 6.648, 8.077], [-6.809, -0.006, 8.078], [-8.532, 4.475, 8.078], [-10.241, 0.665, 8.059], [-11.964, 5.147, 8.059], [-7.124, -1.751, 8.369], [-8.847, 2.731, 8.369], [-2.355, 3.25, 8.37], [-4.078, 7.732, 8.37], [-1.512, 0.986, 9.309], [-3.235, 5.468, 9.309], [-8.015, 0.495, 9.309], [-9.738, 4.977, 9.309], [-11.724, -1.414, 9.477], [-13.446, 3.068, 9.477], [-7.773, -2.988, 9.477], [-9.496, 1.494, 9.477], [-1.943, -0.747, 9.477], [-3.666, 3.735, 9.477], [-5.545, -0.08, 9.477], [-7.268, 4.402, 9.477], [-4.12, 2.014, 9.749], [-5.842, 6.496, 9.749], [-9.263, -2.014, 9.749], [-10.985, 2.468, 9.749], [-10.157, 0.206, 10.575], [-11.88, 4.688, 10.575], [-3.297, -0.234, 10.574], [-5.02, 4.248, 10.574], [-7.007, -2.166, 10.922], [-8.73, 2.315, 10.922], [-4.804, 0.742, 10.845], [-6.527, 5.224, 10.845], [-10.623, -1.528, 10.845], [-12.346, 2.954, 10.845], [-2.547, 3.638, 10.923], [-4.27, 8.12, 10.922], [-11.041, -3.254, 11.036], [-12.764, 1.227, 11.037], [-6.271, 1.744, 11.036], [-7.994, 6.226, 11.035], [-5.43, -0.49, 11.974], [-7.152, 3.992, 11.973], [-11.912, -1.032, 11.974], [-13.635, 3.45, 11.974], [-4.032, 1.582, 12.247], [-5.754, 6.063, 12.248], [-11.587, -4.427, 12.3], [-13.31, 0.054, 12.301], [-9.185, 6.731, 12.3], [-7.462, 2.249, 12.3], [-9.486, -1.634, 12.247], [-11.21, 2.848, 12.248], [-8.067, 0.508, 12.474], [-9.789, 4.99, 12.47], [-1.542, 0.943, 12.471], [-3.265, 5.424, 12.474], [-2.381, 3.254, 13.46], [-4.103, 7.737, 13.457], [-7.14, -1.771, 13.458], [-8.864, 2.712, 13.457], [-10.894, -3.578, 13.566], [-12.616, 0.902, 13.567], [-8.551, -0.821, 13.432], [-10.274, 3.663, 13.432], [-2.792, 1.603, 13.432], [-4.514, 6.086, 13.433], [-6.378, 2.084, 13.566], [-8.101, 6.565, 13.566], [-3.108, 0.741, 14.769], [-4.825, 5.229, 14.774], [-9.358, -0.399, 14.773], [-11.081, 4.095, 14.771], [-12.451, 3.097, 17.619], [-13.578, 6.081, 17.584], [-15.962, 3.56, 17.615], [-18.303, 0.93, 17.617], [-14.682, 9.097, 17.605], [-17.035, 6.588, 17.666], [-19.403, 3.934, 17.605], [-21.729, 1.276, 17.628], [-14.757, 0.584, 17.64], [-20.588, 6.915, 17.578], [-22.835, 4.268, 17.671], [-20.606, -1.734, 17.623], [-12.95, 1.216, 20.19], [-14.12, 4.208, 20.171], [-16.472, 1.644, 20.172], [-18.807, -0.996, 20.172], [-15.223, 7.205, 20.185], [-17.618, 4.631, 20.181], [-19.948, 2.004, 20.186], [-22.292, -0.628, 20.169], [-18.777, 7.62, 20.171], [-21.07, 5.003, 20.188], [-23.435, 2.354, 20.169], [-24.589, 5.348, 20.188], [-11.237, 1.91, 22.66], [-12.385, 4.898, 22.66], [-14.726, 2.284, 22.66], [-17.066, -0.33, 22.66], [-13.534, 7.886, 22.66], [-15.874, 5.272, 22.66], [-18.215, 2.658, 22.66], [-20.556, 0.043, 22.66], [-17.023, 8.26, 22.66], [-19.364, 5.645, 22.66], [-21.704, 3.031, 22.66], [-22.853, 6.019, 22.66], [-12.971, 2.958, 25.359], [-14.12, 5.946, 25.359], [-16.461, 3.332, 25.359], [-18.801, 0.718, 25.359], [-15.268, 8.934, 25.359], [-17.609, 6.32, 25.359], [-19.95, 3.705, 25.359], [-22.29, 1.091, 25.359], [-15.312, 0.344, 25.359], [-21.098, 6.693, 25.359], [-23.439, 4.079, 25.359], [-21.142, -1.897, 25.359]]}, "run_times": ["search of a film's placings with PET-MAD (144 atoms): 108 s on 16 vCPUs (AMD EPYC).", "r²SCAN+rVV10 relaxation of a slab, 5 runs (48 to 144 atoms): 40 to 275 s each on 16 vCPUs (AMD EPYC, Intel Xeon).", "r²SCAN+rVV10 levels of a slab (144 atoms): 89 s on 16 vCPUs (Intel Xeon)."]}